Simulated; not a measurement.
{"formula": "Hg2AsCl2", "space_group": "C2/m", "property": "band gap", "method": {"name": "HSE06, without phonons or spin–orbit coupling, but for the values that name the coupling", "program": "dft", "known_error": "In our tests on 150 semiconductors to which it gave 1 to 4 eV, HSE06 missed the measured gap by 0.3 eV on average, and was up to about 1 eV too narrow in ionic ones."}, "notes": ["HSE06's band edges were sought on its k-mesh, at points where the ground state's bands lie at or near their edges, and where its own levels pointed to a narrower gap. So a place that symmetry doesn't fix is usually taken from those bands, and is only rough.", "The change that spin–orbit coupling makes to the gap is from HSE06 made self-consistent with it.", "Coordinates of k are in the reciprocal axes of the conventional cell."], "values": {"band_gap_eV": 2.26, "gap_type": "indirect", "valence_top_at": "Γ", "conduction_bottom_at": "near k = (0.35, 0, −0.37)", "least_direct_gap_eV": 2.54, "least_direct_gap_at": "near k = (0.28, 0.07, −0.26)", "band_gap_with_spin_orbit_eV": 2.28, "least_direct_gap_with_spin_orbit_eV": 2.57}, "structure": {"cell": {"a": 14.029, "b": 8.231, "c": 8.862, "beta": 97.2}, "sites": [["Hg", "4i", 0.2185, 0, 0.4793], ["Hg", "4i", 0.2775, 0, 0.9583], ["Hg", "8j", 0.0183, 0.247, 0.7561], ["As", "4i", 0.0423, 0, 0.3898], ["As", "4i", 0.4442, 0, 0.0919], ["Cl", "4i", 0.1103, 0, 0.0148], ["Cl", "4i", 0.3913, 0, 0.5198], ["Cl", "8j", 0.2313, 0.2247, 0.7389]], "relaxed_in": "r²SCAN+rVV10", "starting_structure": "a measured one from the Crystallography Open Database"}, "ground_state": {"method": "r²SCAN+rVV10", "program": "dft", "energy_above_hull_meV_per_atom": 0, "band_gap_eV": 1.7, "band_gap_with_spin_orbit_eV": 1.68, "magnetic_order": "none"}, "notes_on_the_results": {"notes": ["At their nearest, the two edges' k-points lie 0.29 Å⁻¹ apart."]}, "run_times": {"this_property": ["HSE06 single point with band energies, 2 runs (20 atoms): 28 s (9 k-points, bands at 2 k-points) and 40 s (18 k-points, bands at 8 k-points) on 16 vCPUs (AMD EPYC).", "HSE06+SOC single point with band energies (20 atoms, 9 k-points, bands at 2 k-points): 93 s on 32 vCPUs (AMD EPYC).", "Together these used 68 vCPU-minutes."]}}